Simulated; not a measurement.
{"formula": "CrTiN", "space_group": "P4/nmm", "property": "magnetic ground state among collinear orders", "method": {"name": "r²SCAN", "program": "dft", "known_error": "On metals of V to Ni other than oxides and halides in our tests, it told rightly whether a magnet has a net moment or is an antiferromagnet in 82 of 96, made strong magnets' net moments 14% too large on average, and gave moments to 13 of 22 that have no magnetic order. Its competing phases and elements may have used any of our builds. Put on one zero, their energies agreed within 0.13 meV per atom in nine of ten, but about one magnetic run in fifty ended in another state."}, "notes": ["The moments are spins alone, and a site's is that within a sphere whose radius is about 0.4 of its atom's shortest bond.", "Plain r²SCAN's moments in the antiferromagnetic metals that we tested were about right where the measured ones are large, but 1 to 2 μB too high where those are about 2 μB or less. Plain r²SCAN also gives moments, small or large, to many metals that have no magnetic order.", "r²SCAN puts the magnetic metals Cr, Fe and Co too low in energy beside many of their compounds, so this crystal's energy above the hull may be too high."], "caution": "Some of these results are doubtful; see the notes after them.", "values": {"magnetic_order": "antiferromagnetic", "kind_of_order_is_decided_in_this_method": true, "net_moment_μB_per_formula_unit": 0.0, "site_moments_μB": {"Cr": [1.82, -1.82], "Ti": [0.13, -0.13]}, "list_of_orders": [{"order": "the ground state's order (spins opposed in all of the Cr–Cr pairs at 2.45 Å, none at 2.99 Å and none at 6.33 Å)", "energy_meV_per_magnetic_atom": -282}, {"order": "spins opposed in all of the Cr–Cr pairs at 2.45 Å, none at 2.99 Å and all at 6.33 Å", "energy_meV_per_magnetic_atom": -198}, {"order": "spins opposed in half of the Cr–Cr pairs at 2.45 Å, half at 2.99 Å and half at 6.33 Å (0.7 μB on Cr)", "energy_meV_per_magnetic_atom": -3.3}, {"order": "parallel spins (0.2 μB on Cr)", "energy_meV_per_magnetic_atom": 0}]}, "structure": {"origin_choice": 2, "cell": {"a": 2.991, "c": 7.201}, "sites": [["Cr", "2c", 0.25, 0.25, 0.0856], ["Ti", "2c", 0.25, 0.25, 0.6436], ["N", "2c", 0.25, 0.25, 0.3581]], "relaxed_in": "r²SCAN", "starting_structure": "a calculated one from the Alexandria database"}, "ground_state": {"method": "r²SCAN", "program": "dft", "energy_above_hull_meV_per_atom": 58}, "notes_on_the_results": {"notes": ["By their coarse meshes of k-points, the list's energies can be several meV off.", "Spins are opposed in all of the Cr–Cr pairs at 2.45 Å and in none at 2.99 Å. The spins form (001) layers 1.2 to 6.0 Å apart, two up and two down.", "This is the lowest state found from 23 collinear starts. The list's distances and energies, per Cr, are from rougher runs with fewer k-points, on one structure close to the final one. With the two compared states relaxed and with the full k-points, this state lies 181 meV per Cr below the state without moments. The list leaves out further states, from +5.8 up."]}}